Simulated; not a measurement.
{"formula": "Mg2IrSi2", "space_group": "P4/mbm", "property": "optical response and colour of a metal", "method": {"name": "r²SCAN", "program": "dft", "known_error": "In our tests on 21 metals, its reflectance near 633 nm missed the measured one by 4 percentage points in the median, but by 19 to 28 in copper, TiN and AuAl₂, and in an earlier test by 38 in VN."}, "notes": ["The spectrum is that of independent particles, without local fields or spin–orbit coupling. The free electrons' damping isn't calculated, but taken as 0.1 eV. The transitions between bands are smeared by 0.1 eV, and their lifetimes, which would smooth peaks and dips, are left out.", "A reflectance is a flat surface's at normal incidence, and the colour is that of its mirror reflection in daylight. They and ε are means over polarisations. The film is free-standing and has that mean ε, and the sunlight is AM1.5G. The sphere is far smaller than the wavelength, and a value for a range is a mean over photon energy.", "The lowest plasmon is taken as the first energy at which ε₁ rises through zero with an ε₂ under 2, or under 5 if that zero is sharp. The strongest peak of energy loss can lie far higher. Over 8 eV ε₁ often grazes zero, so the plasmon can be many eV wide, and another zero could have counted. Its energy hasn't been tested against measurement."], "structure": {"cell": {"a": 6.217, "c": 4.158}, "sites": [["Mg", "4g", 0.1778, 0.6778, 0], ["Ir", "2b", 0, 0, 0.5], ["Si", "4h", 0.3667, 0.8667, 0.5]], "relaxed_in": "r²SCAN", "starting_structure": "a calculated one from the Open Quantum Materials Database"}, "values": {"unscreened_plasma_energy_of_free_electrons_eV": 3.99, "least_unscreened_plasma_energy_over_polarisations_eV": 3.48, "polarisation_of_plasmon_and_onset": "along c", "lowest_plasmon_eV": 16.88, "interband_onset_eV": 0.76, "reflectance_percent": {"450 nm": 44, "550 nm": 42, "633 nm": 41, "650 nm": 41}, "permittivity_at_633_nm": {"ε1": 9.7, "ε2": 11}, "interband_ε2": {"0.5 eV": 7.6, "0.75 eV": 8.0, "1 eV": 6.3, "1.25 eV": 8.5, "1.5 eV": 13, "2 eV": 11, "3 eV": 12, "5 eV": 12}, "colour_CIELAB": {"L*": 71, "a*": 0, "b*": -2, "C*": 2}, "sunlight_absorbed_by_an_opaque_piece_percent": 56, "daylight_through_a_10_nm_film_percent": 32, "width_of_hyperbolic_range_eV": 0.0, "absorption_of_a_small_sphere_in_water_um2_per_um3": {"400 to 700 nm": 12, "700 to 1350 nm": 6.3}, "mean_interband_ε2_from_800_to_2500_nm": 8.5}, "ground_state": {"method": "r²SCAN", "program": "dft", "energy_above_hull_meV_per_atom": 9, "magnetic_order": "none"}, "notes_on_the_results": {"notes": ["The free electrons' plasma energy is 3.99 eV (3.5 across c and 4.8 along c). The plasmon is given for light polarised along c, where the crystal conducts best. That polarisation's ε₁ first rises through zero at 1.07 eV, but with an ε₂ of 6.2 that is too damped to count as a plasmon. The lowest zero that is sharp, or has little loss, is the plasmon at 16.88 eV.", "Up to 8 eV, the mean ε₂ of the transitions between bands has local peaks of 9.0 at 0.6 eV, 14 at 2.7 eV and 21 at 4.0 eV. For light polarised along c, the ε₂ of the transitions between bands first reaches 1 at 0.76 eV. A clear window, in which it stays under 1 just above the plasmon, is looked for only where the plasmon lies under 5 eV.", "At 633 nm, depending on the polarisation, it reflects 40% across c and 43% along c, a contrast of 3 points.", "Between 0.5 and 5 eV, a small sphere of it in water absorbs with its most prominent peak at 0.99 eV, where its cross-section for each volume is 10 μm² per μm³ and ε is −4.2 + 5.4i for the polarisation that absorbs most. By 5 eV that cross-section has risen further, to 44. The sphere's plasmon needs ε₁ near −3.5 and a small ε₂.", "From 5.03 eV to 7.00 eV, ε₁ is negative for one polarisation and positive for another, and that is the widest of several such stretches. But to count as hyperbolic it has to be larger in size than ε₂ in both, and no such range is 0.05 eV wide. Within that stretch it comes nearest at 6.60 eV, where ε is −3.8 + 8.4i across c and 3.4 + 7.4i along c."]}, "run_times": {"this_property": ["r²SCAN single point with independent-particle optics (10 atoms, 350 k-points, 175-point k-mesh for the optics, 105 bands, k·p interpolation between the k-points): 56 s on 4 vCPUs (AMD EPYC)."]}}